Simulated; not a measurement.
{"formula": "BaAu2GaSn", "space_group": "P4/nmm", "property": "Mössbauer parameters", "of": {"nucleus": "119Sn"}, "method": {"name": "r²SCAN", "program": "dft", "known_error": "In our tests its isomer shifts missed 27 measured ones by 0.12 mm/s on average, and its splittings were typically a quarter off, and too large for tin(II)."}, "notes": ["The parameters are for atoms at rest. Velocities are for the γ ray of 23.87 keV. The splitting has the sign of eQVzz, for the excited level's tabulated quadrupole moment Q of −132 mb (Stone, IAEA, INDC(NDS)-0833, 2021).", "The isomer shift is against CaSnO₃ or SnO₂, from the density at the nucleus by a straight line that is fitted to the measured shifts of 27 sites. How well it ranks similar crystals hasn't been tested.", "Spin–orbit coupling is left out, which can move the gradients at and beside Au and Sn. In our tests it moved some heavy elements' by next to nothing, and Bi's in Bi₂Se₃ by over half."], "values": {"sites": {"Sn": {"isomer_shift_mm_per_s": 2.01, "quadrupole_splitting_mm_per_s": -0.49, "Vzz_1e21_V_per_m2": 5.86, "asymmetry": 0, "Vzz_axis": "along c (towards a neighbouring Au)"}}}, "structure": {"origin_choice": 2, "cell": {"a": 4.742, "c": 10.922}, "sites": [["Ba", "2c", 0.25, 0.25, 0.2553], ["Au", "2a", 0.75, 0.25, 0], ["Au", "2c", 0.25, 0.25, 0.6092], ["Ga", "2b", 0.75, 0.25, 0.5], ["Sn", "2c", 0.25, 0.25, 0.8661]], "relaxed_in": "r²SCAN", "starting_structure": "a calculated one from the Open Quantum Materials Database"}, "ground_state": {"method": "r²SCAN", "program": "dft", "energy_above_hull_meV_per_atom": 3, "magnetic_order": "none"}, "notes_on_the_results": {"notes": ["By Löwdin's projections, Sn's valence shell holds 1.51 s and 2.94 p electrons, of which the p orbital along the axis of Vzz holds 0.94 electrons, and the two across it 1.00 each on average. These counts move charge from anions to cations, so they compare only between sites with like neighbours, and to about 0.03 electron. In our tests an imbalance of under 0.2 electron followed the gradient poorly. In a few test crystals an s electron was worth about +3.6 mm/s of shift, and a p electron −0.4."]}, "run_times": {"this_property": ["r²SCAN single point with electric field gradients, 2 runs (10 atoms): 13 s (768 k-points) and 21 s (1,620 k-points) on 16 vCPUs (AMD EPYC).", "r²SCAN single point (10 atoms, 384 k-points): 28 s on 4 vCPUs (AMD EPYC).", "Together these used 11 vCPU-minutes."]}}